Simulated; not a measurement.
{"formula": "LuCr4Al8", "space_group": "I4/mmm", "property": "surface energy and work function", "of": {"face": "(1 0 1)", "terminations": ["LuCr2Al2, with Al at 1.24 Å beneath it as cut", "Al, with Al at 0.32 Å and Cr2Al2 at 1.01 Å beneath it as cut"]}, "method": {"name": "r²SCAN on a slab", "program": "dft", "known_error": "In our r²SCAN tests on four faces of Fe and Ni, work functions were 0.25 to 1.0 eV too low, and Fe's mean surface energy matched measurement; other magnets' are untested."}, "notes": ["The slab was started in the crystal's magnetic order, and no other was tried at the face.", "The surface stress is rough: in our test on one face of a metal, it went from 0.8 to 1.9 N/m with the mesh and the thickness.", "The moments are sizes, for each element's outermost atoms, however deep those lie. Each is within a sphere whose radius is about 0.4 of its atom's shortest bond, so a change in that bond at the face changes the value by that alone.", "The cut breaks 21.6 Al–Al (2.81 to 3.23 Å), 17.3 Cr–Al (2.60 to 2.73 Å), 10.8 Lu–Al (3.11 to 3.27 Å), 4.3 Cr–Cr (2.59 Å) and 4.3 Lu–Cr (3.42 Å) bonds per nm², for the two new faces together.", "The slab's two sides differ, so its energy and stress are their means, and any pair of numbers is in the order of the terminations.", "The slab is bare and stoichiometric. A learned potential (PET-OMat) chose its cut and starting positions, from which r²SCAN relaxed it, with its middle held. A reconstruction may have been missed, and no other thickness was tried.", "The remaining notes are on the crystal's structure and ground state.", "r²SCAN puts the magnetic metals Cr, Fe and Co too low in energy beside many of their compounds, so one that has been made can seem unstable, most of all where that element is among its competing phases.", "r²SCAN can give a metal moments that are too large, or that the real one lacks, and can choose the wrong order."], "values": {"mean_surface_energy_J_per_m2": 1.66, "work_function_eV": [3.98, 4.36], "mean_tensile_surface_stress_averaged_over_directions_N_per_m": 0.2, "outer_atoms_move_out_from_slab_middle_A": [{"Cr": 0.07, "Al": -0.07, "Lu": -0.21}, {"Al": -0.17}], "moment_within_spheres_of_topmost_atoms_μB": [{"Cr": 3.56}, {"Cr": 3.09}], "their_moment_within_spheres_in_the_crystal_μB": [{"Cr": 2.84}, {"Cr": 2.84}]}, "structure": {"cell": {"a": 8.958, "c": 5.175}, "sites": [["Lu", "2a", 0, 0, 0], ["Cr", "8f", 0.25, 0.25, 0.25], ["Al", "8i", 0.3475, 0, 0], ["Al", "8j", 0.2759, 0.5, 0]], "relaxed_in": "r²SCAN", "starting_structure": "a calculated one from the Materials Project", "slab": {"atoms": 78, "thickness_A": 13.4, "surface_cell": {"a": 8.96, "b": 10.35, "gamma": 90.0}}}, "ground_state": {"method": "r²SCAN", "program": "dft", "energy_above_hull_meV_per_atom": 8, "magnetic_order": "antiferromagnetic"}, "notes_on_the_results": {"notes": ["Another cut of this face gives 1.66 J/m², as the mean of its two sides."]}, "run_times": {"this_property": ["The learned potential PET-OMat, first guess at the structure, which DFT may not use (26 atoms): 9 s on 4 vCPUs (AMD EPYC).", "The learned potential PET-OMat, screening and relaxations of candidate slabs, 4 runs: from 40 s (at most 96 atoms, 1 face) to 3.9 min (at most 173 atoms, 6 faces) on 16 vCPUs, summing to 8.2 min.", "r²SCAN relaxation in a fixed cell, 5 runs (spin-polarised, cell with vacuum): from 67 s (52 atoms, 21 k-points, 6 steps) to 4.8 min (78 atoms, 20 k-points, 5 steps) on 16 vCPUs (AMD EPYC), summing to 13 min.", "r²SCAN single point, 8 runs (spin-polarised): from 61 s (26 atoms, 616 k-points) to 5.2 min (78 atoms, 42 k-points, cell with vacuum) on 16 vCPUs (AMD EPYC), summing to 20 min.", "Together these used 11 vCPU-hours.", "These runs were for 5 cuts of its faces together."]}}